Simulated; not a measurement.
{"title": "AsH₃(g) + CH₃* → AsH₂* + CH₄(g), at a surface In atom on InP(111)A-2×2", "sort": "exchange with a surface group", "process": "epitaxy on InP from the vapour, or its doping, pretreatment or contamination", "equation": "AsH₃(g) + CH₃* → AsH₂* + CH₄(g)", "surface": "InP(111)A-2×2: one In vacancy in each 2×2 unit. It is clean but for the reacting site. The site is two bonded surface atoms (In and P), of which the first bears CH₃ and the second H. The step takes place at the first of those two atoms. In the equation, * marks a group on the surface.", "molecules": ["arsine"], "series": [{"series": "exchange with a surface group, as the face changes (reaction: AsH₃(g) + CH₃* → AsH₂* + CH₄(g); crystal: InP; cover of the other sites: none; other atom's group: H; at a surface In atom)", "what_changes": "the face", "here": "(111)A-2×2"}, {"series": "exchange with a surface group, as the crystal changes (reaction: AsH₃(g) + CH₃* → AsH₂* + CH₄(g); face: (111)A-2×2; cover of the other sites: none; other atom's group: H)", "what_changes": "the crystal", "here": "InP, at a surface In atom"}, {"series": "exchange with a surface group, as the reaction changes (crystal: InP; face: (111)A-2×2; cover of the other sites: none; other atom's group: H; at a surface In atom)", "what_changes": "the reaction", "here": "AsH₃(g) + CH₃* → AsH₂* + CH₄(g)"}], "method": {"slab": "The slab has 8 atomic layers, and was built at the bulk's r²SCAN+rVV10 lattice constants. Its lowest two layers are held, as is the underside's ending of H on three dangling bonds in four. The top's reconstruction and cover were chosen, and weren't tested against others. For this record DFT relaxed all but the 33 held atoms of the slab's 107 (In₄₅P₄₈CH₁₃), in a periodic cell of 14.42 by 14.42 Å at 60° (1.80 nm²) that is 30 Å high.", "dft": "Plane-wave PAW DFT in our DFT code, with a cutoff of 510 eV (around which the plane waves fade out), a 2×2 mesh of k-points shifted from Γ by 0.5 and 0.5 of a step, Gaussian smearing of 0.02 eV and a dipole correction. Each gas is one molecule in a box, at the same cutoff. Structures were converged on r²SCAN+rVV10's own forces, to 0.03 eV/Å unless a doubt says otherwise, by our optimiser, in which a learned potential only chooses the next point. Each energy is then a single point with a search for lower electronic states, magnetic ones included. The values in HSE06-D3(BJ), rev-vdW-DF2, RPBE and ωB97M-V are such single points on r²SCAN+rVV10's structures, and not those methods' own minima or saddles. RPBE has no dispersion term, so can put a state that dispersion binds, as it does a large adsorbed molecule, far too high.", "search": "Paths were searched with the potential PET-MAD (PET-MAD-S 1.6, learned from r²SCAN without spin), with D3(BJ) added. From 1 choice of reacting atoms it relaxed 133 poses with the bonds half made, tried to climb from 17 of them to saddles, and drove the bonds from 10 other starts, and found 11 paths, repeats included. 3 of the lowest paths were then tried in DFT. The record gives one that runs downhill from the gas if there is one, and otherwise the lowest, preferring those without side reactions. Each saddle has a negative curvature in DFT, and was followed down on both sides. A lower path, or another reaction altogether, may exist. Any barrier between the gas and the path's start wasn't searched for in DFT.", "zero_point_terms": "They are harmonic, from the vibrations of 13 atoms at and around the reacting bonds, with all the others held. Each is for r²SCAN+rVV10's own states, and needn't suit a method whose value is between others.", "warnings": "The optimiser's points go through the program's interface for dynamics, which can warn of a trajectory's energy whenever the search jumps to an unrelated structure. A real change of electronic state at a given structure shows against its single point, and is then listed as a doubt."}, "known_errors": ["This sort of step hasn't been checked against measurements. Where 17 of our saddles' energies from the gas were set against experiments, mostly for small molecules on silicon and metals, r²SCAN+rVV10 was off by 0.38 eV on average (70% of their mean size), and too low in 16. On the same structures the error was 0.30 eV (55%) in rev-vdW-DF2, 0.28 eV (51%) in RPBE.", "In 94 random steps of this kind, a second search with two to four times the tries found a path more than 0.1 eV lower, or one with no barrier, in 6, where barriers averaged 1.0 eV. Six slower ones hadn't ended, and neither search can find a mechanism that wasn't among its routes.", "On our structures, mostly of non-metals, VASP's single points repeated 133 of r²SCAN+rVV10's barriers to 0.008 eV on average (1% of their mean size), and 159 reaction energies to 0.012 eV (1%). A finer k-mesh moved such values by under 0.01 eV on average (under 1%), and by 0.17 eV at most.", "Energies are electronic ones, extrapolated to no smearing, with no zero-point, thermal or entropy terms and no spin–orbit coupling. They hold for this slab and coverage, and the slab's size wasn't varied for this case."], "reacting_bonds": {"site_and_mechanism": "the molecule's H atom bonds to the surface group's C atom, and the rest of the molecule stays on the surface", "bonds_to_form": ["H109–C104"], "bonds_to_break": ["As108–H109", "In4–C104"], "pairs_that_the_search_drew_together": ["As108–In4"]}, "outcome": "One saddle was found on the path.", "values": [{"quantity": "barrier", "definition": "The energy of the saddle less that of the path's start.", "eV": {"r²SCAN+rVV10": 0.8, "HSE06-D3(BJ)": 0.84, "rev-vdW-DF2": 0.82, "RPBE": 0.94, "ωB97M-V": 1.06}, "agreement": "The slab's 4 methods with dispersion span 0.26 eV, or 32% of r²SCAN+rVV10's value.", "zero_point_term_to_add_eV": {"r²SCAN+rVV10": -0.06}}, {"quantity": "saddle's energy from the gas", "definition": "The energy of the saddle less that of the reactants apart. It's negative where the saddle lies below the gas's level.", "eV": {"r²SCAN+rVV10": 0.33, "HSE06-D3(BJ)": 0.25, "rev-vdW-DF2": 0.46, "RPBE": 0.94, "ωB97M-V": 0.58}, "agreement": "The slab's 4 methods with dispersion agree on the sign, and span 0.33 eV, or 100% of r²SCAN+rVV10's value. RPBE, without dispersion, has the same sign as r²SCAN+rVV10.", "zero_point_term_to_add_eV": {"r²SCAN+rVV10": -0.02}}, {"quantity": "reverse barrier", "definition": "The energy of the saddle less that of the path's end.", "eV": {"r²SCAN+rVV10": 1.67, "HSE06-D3(BJ)": 1.7, "rev-vdW-DF2": 1.71, "RPBE": 1.92, "ωB97M-V": 1.89}, "agreement": "The slab's 4 methods with dispersion span 0.22 eV, or 13% of r²SCAN+rVV10's value.", "zero_point_term_to_add_eV": {"r²SCAN+rVV10": -0.12}}, {"quantity": "adsorption energy", "definition": "The energy of the path's start less that of the reactants apart. It's negative where the gas binds, before it reacts. Only places near the reacting sites were searched.", "eV": {"r²SCAN+rVV10": -0.47, "HSE06-D3(BJ)": -0.59, "rev-vdW-DF2": -0.36, "RPBE": 0.0, "ωB97M-V": -0.48}, "agreement": "The slab's 4 methods with dispersion agree on the sign, and span 0.23 eV, or 49% of r²SCAN+rVV10's value.", "zero_point_term_to_add_eV": {"r²SCAN+rVV10": 0.04}}, {"quantity": "reaction energy", "definition": "The energy of the products apart less that of the reactants apart. It's negative where the step releases energy. The surface after was relaxed from this path's end, and may not be in its lowest form.", "eV": {"r²SCAN+rVV10": -1.16, "HSE06-D3(BJ)": -1.25, "rev-vdW-DF2": -1.12, "RPBE": -1.09, "ωB97M-V": -1.12}, "agreement": "The slab's 4 methods with dispersion agree on the sign, and span 0.13 eV, or 11% of r²SCAN+rVV10's value. RPBE, without dispersion, has the same sign as r²SCAN+rVV10.", "zero_point_term_to_add_eV": {"r²SCAN+rVV10": 0.08}}, {"quantity": "reaction energy before anything leaves", "definition": "The energy of the path's end less that of the reactants apart.", "eV": {"r²SCAN+rVV10": -1.34, "HSE06-D3(BJ)": -1.45, "rev-vdW-DF2": -1.25, "RPBE": -0.99, "ωB97M-V": -1.31}, "agreement": "The slab's 4 methods with dispersion agree on the sign, and span 0.20 eV, or 15% of r²SCAN+rVV10's value. RPBE, without dispersion, has the same sign as r²SCAN+rVV10.", "zero_point_term_to_add_eV": {"r²SCAN+rVV10": 0.1}}, {"quantity": "desorption energy of what leaves", "definition": "The energy of the products apart less that of the path's end. It includes the surface's relaxation afterwards, and no barrier to it was searched for.", "eV": {"r²SCAN+rVV10": 0.17, "HSE06-D3(BJ)": 0.2, "rev-vdW-DF2": 0.13, "RPBE": -0.1, "ωB97M-V": 0.19}, "agreement": "The slab's 4 methods with dispersion agree on the sign, and span 0.07 eV, or 41% of r²SCAN+rVV10's value. RPBE, without dispersion, has the opposite sign to r²SCAN+rVV10.", "zero_point_term_to_add_eV": {"r²SCAN+rVV10": -0.02}}], "rate_constants": {"about": "log₁₀ of rates in s⁻¹ over one saddle at one site, by harmonic transition-state theory. Each takes its method's energies, and r²SCAN+rVV10's quantum vibrations of the atoms that the zero-point terms cover, with those under 50 cm⁻¹ raised to that. The spread is that of the methods with dispersion. It isn't the whole error, since tunnelling, other paths, anharmonic motion and the other atoms' entropy are left out. None is given where a barrier is too low for the theory, or from a molecule that the method binds by under 3kT. They haven't been checked against measurements, and aren't rates of growth or etching.", "tables": [{"of": "From the gas over the saddle. It's for a free site and an ideal gas at 1 Torr, and holds while adsorbed molecules mostly desorb again. None is given where they would mostly fill the site.", "rates": [{"celsius": 400, "log10_per_second": {"r²SCAN+rVV10": -0.9, "HSE06-D3(BJ)": -0.3, "rev-vdW-DF2": -1.8, "RPBE": -5.4, "ωB97M-V": -2.7}, "spread_in_decades": 2.4}, {"celsius": 550, "log10_per_second": {"r²SCAN+rVV10": -0.3, "HSE06-D3(BJ)": 0.2, "rev-vdW-DF2": -1.1, "RPBE": -4.0, "ωB97M-V": -1.8}, "spread_in_decades": 2.0}, {"celsius": 700, "log10_per_second": {"r²SCAN+rVV10": 0.1, "HSE06-D3(BJ)": 0.5, "rev-vdW-DF2": -0.6, "RPBE": -3.1, "ωB97M-V": -1.2}, "spread_in_decades": 1.7}]}, {"of": "From the path's start over the saddle. The molecule can desorb instead, so this doesn't rank gases by how readily they react.", "rates": [{"celsius": 400, "log10_per_second": {"r²SCAN+rVV10": 5.8, "HSE06-D3(BJ)": 5.5, "rev-vdW-DF2": 5.7, "RPBE": null, "ωB97M-V": 3.9}, "spread_in_decades": 1.9}, {"celsius": 550, "log10_per_second": {"r²SCAN+rVV10": 6.8, "HSE06-D3(BJ)": 6.6, "rev-vdW-DF2": 6.7, "RPBE": null, "ωB97M-V": 5.2}, "spread_in_decades": 1.6}, {"celsius": 700, "log10_per_second": {"r²SCAN+rVV10": 7.5, "HSE06-D3(BJ)": 7.3, "rev-vdW-DF2": 7.4, "RPBE": null, "ωB97M-V": 6.2}, "spread_in_decades": 1.3}]}, {"of": "Backwards from the path's end over the saddle. The molecule can desorb instead, so this doesn't rank gases by how readily they react.", "rates": [{"celsius": 400, "log10_per_second": {"r²SCAN+rVV10": null, "HSE06-D3(BJ)": -1.7, "rev-vdW-DF2": null, "RPBE": null, "ωB97M-V": null}}]}]}, "states": {"about": "All of these are r²SCAN+rVV10's, unless a key names another method. An atom's number is its place in the cell, and a bonded neighbour is any atom within about 1.3 times the sum of the covalent radii, which at a saddle can be a mere contact. Energies count from the surface before the step, with any arriving gas far away. An imaginary wavenumber is from DFT's curvature along a direction that the optimiser's model gave, so its size is a lower limit. Stiff vibrations are the harmonic ones above 1300 cm⁻¹, of the atoms around the reacting bonds alone. A slab's gap and edges are those of the whole thin slab at its k-points, surface states and underside included, so they aren't the material's own. Those points omit Γ, so they can overstate even the slab's gap, and serve only to compare states. Where a molecule has no bound empty level, its LUMO is a state of its box. The dipole is the whole cell's, and is positive where its positive end is on top.", "in_order": [{"state": "the surface before the step", "is": "a minimum", "lengths_Å": {"In4–C104": 2.17}, "stiff_vibrations_per_cm": [1448, 1450, 2361, 3030, 3119, 3127], "bonded_neighbours_Å": {"In4": "C104 2.17, P17 2.55, P14 2.61, P13 2.63", "C104": "H105 1.09, H106 1.09, H107 1.09, In4 2.17"}, "bader_charges_e": {"In4": 1.05, "C104": -0.36}, "gap_eV": {"r²SCAN+rVV10": 1.5, "HSE06-D3(BJ)": 1.9}, "band_edges_from_the_vacuum_eV": {"r²SCAN+rVV10": {"highest_filled": -4.58, "lowest_empty": -3.07}, "HSE06-D3(BJ)": {"highest_filled": -4.78, "lowest_empty": -2.88}}, "dipole_e_Å": 0.08}, {"state": "the arriving gas", "is": "a molecule of AsH₃", "lengths_Å": {"As108–H109": 1.52}, "stiff_vibrations_per_cm": [2189, 2204, 2204], "bonded_neighbours_Å": {"As108": "H111 1.52, H110 1.52, H109 1.52", "H109": "As108 1.52"}, "bader_charges_e": {"As108": 0.75, "H109": -0.25}, "homo_lumo_gap_eV": {"r²SCAN+rVV10": 6.79, "HSE06-D3(BJ)": 6.85}}, {"state": "the path's start", "is": "a minimum", "energy_eV": -0.47, "lengths_Å": {"H109–C104": 3.18, "As108–H109": 1.51, "In4–C104": 2.18, "As108–In4": 4.83}, "bonded_neighbours_Å": {"In4": "C104 2.18, P17 2.55, P14 2.61, P13 2.62", "C104": "H106 1.09, H105 1.09, H107 1.09, In4 2.18", "As108": "H111 1.51, H109 1.51, H110 1.51, In3 2.92", "H109": "As108 1.51"}, "bader_charges_e": {"In4": 1.04, "C104": -0.36, "As108": 0.73, "H109": -0.2, "sum over the atoms from the gas": 0.1}, "gap_eV": {"r²SCAN+rVV10": 1.51, "HSE06-D3(BJ)": 1.91}, "dipole_e_Å": 0.46, "other_bonds_since_the_reactants": "In3–As108 formed"}, {"state": "the saddle", "is": "a saddle", "energy_eV": 0.33, "lengths_Å": {"H109–C104": 1.52, "As108–H109": 1.77, "In4–C104": 2.37, "As108–In4": 3.82}, "angles_deg": {"As108–H109–C104": 162, "In4–C104–H109": 75}, "imaginary_wavenumber_per_cm": 1087, "bonded_neighbours_Å": {"In4": "C104 2.37, P17 2.52, P13 2.56, P14 2.59", "C104": "H107 1.09, H105 1.09, H106 1.10, In4 2.37", "As108": "H111 1.51, H110 1.51, H109 1.77, In3 2.71", "H109": "As108 1.77"}, "bader_charges_e": {"In4": 1.03, "C104": -0.4, "As108": 0.29, "H109": 0.14}, "gap_eV": {"r²SCAN+rVV10": 1.52, "HSE06-D3(BJ)": 1.91}, "dipole_e_Å": 0.31, "other_bonds_since_the_reactants": "In3–As108 formed"}, {"state": "the path's end", "is": "a minimum", "energy_eV": -1.34, "lengths_Å": {"H109–C104": 1.09, "As108–H109": 3.3, "In4–C104": 3.29, "As108–In4": 5.26}, "bonded_neighbours_Å": {"In4": "P17 2.48, P13 2.52, P14 2.53", "C104": "H107 1.09, H105 1.09, H106 1.09, H109 1.09", "As108": "H110 1.52, H111 1.52, In3 2.63", "H109": "C104 1.09"}, "bader_charges_e": {"In4": 0.9, "C104": -0.01, "As108": 0.23, "H109": -0.02}, "gap_eV": {"r²SCAN+rVV10": 1.51, "HSE06-D3(BJ)": 1.91}, "dipole_e_Å": -0.02, "other_bonds_since_the_reactants": "In3–As108 formed"}, {"state": "the surface after the step", "is": "a minimum", "lengths_Å": {"As108–In4": 5.29}, "stiff_vibrations_per_cm": [2153, 2167, 2364], "bonded_neighbours_Å": {"In4": "P17 2.48, P13 2.51, P14 2.53", "As108": "H110 1.52, H111 1.52, In3 2.63"}, "bader_charges_e": {"In4": 0.87, "As108": 0.23}, "gap_eV": {"r²SCAN+rVV10": 1.49, "HSE06-D3(BJ)": 1.89}, "band_edges_from_the_vacuum_eV": {"r²SCAN+rVV10": {"highest_filled": -4.79, "lowest_empty": -3.3}, "HSE06-D3(BJ)": {"highest_filled": -4.99, "lowest_empty": -3.1}}, "dipole_e_Å": -0.13, "other_bonds_since_the_reactants": "In3–As108 formed"}, {"state": "the leaving gas", "is": "a molecule of CH₄", "lengths_Å": {"H109–C104": 1.09}, "bonded_neighbours_Å": {"C104": "H107 1.09, H105 1.09, H109 1.09, H106 1.09", "H109": "C104 1.09"}, "bader_charges_e": {"C104": 0.02, "H109": -0.01}, "homo_lumo_gap_eV": {"r²SCAN+rVV10": 9.74, "HSE06-D3(BJ)": 10.18}}]}, "structures": {"about": "Positions in Å of the reacting groups and the atoms that hold them, with the vacuum along +z. The slab is periodic in its plane, so two bonded atoms may be printed a cell apart. The minima and saddles are r²SCAN+rVV10's.", "the path's start": "In3 13.32 2.19 17.95; In4 9.62 4.34 18.52; P13 10.83 2.24 17.53; P14 7.18 4.17 17.61; P17 10.67 6.53 17.74; C104 9.54 4.04 20.69; H105 10.46 4.40 21.15; H106 8.70 4.61 21.10; H107 9.40 2.98 20.92; As108 12.98 1.73 20.81; H109 12.15 2.57 21.75; H110 14.14 1.53 21.76; H111 12.29 0.43 21.12", "the saddle": "In3 13.35 2.19 18.17; In4 9.67 4.29 18.29; P13 10.87 2.19 17.46; P14 7.18 4.16 17.61; P17 10.69 6.53 17.75; C104 9.43 4.28 20.65; H105 10.00 4.91 21.33; H106 8.55 4.89 20.37; H107 9.03 3.41 21.18; As108 12.19 2.57 20.58; H109 10.74 3.56 20.38; H110 12.90 2.91 21.87; H111 11.57 1.27 21.04", "the path's end": "In3 13.36 2.18 18.51; In4 9.64 4.33 17.84; P13 10.92 2.18 17.56; P14 7.13 4.16 17.60; P17 10.68 6.58 17.71; C104 9.55 4.25 21.12; H105 9.98 4.87 21.92; H106 8.88 4.86 20.52; H107 9.00 3.42 21.55; As108 13.02 1.96 21.11; H109 10.38 3.86 20.53; H110 14.44 1.45 21.27; H111 12.49 0.54 20.94"}, "run_times": ["relaxations with the learned potential PET-MAD and D3(BJ) (107 atoms): 77 s on 8 vCPUs (AMD EPYC).", "search for the step's paths with the learned potential PET-MAD and D3(BJ) (111 atoms): 2,018 s on 16 vCPUs (AMD EPYC).", "r²SCAN+rVV10 relaxation in our DFT code, with the learned potential PET-MAD choosing the steps, 5 runs (106 to 111 atoms): 77 to 280 s each on 16 vCPUs (AMD EPYC, Intel Xeon).", "r²SCAN+rVV10 single point in our DFT code, with a search for lower electronic states, 8 runs (106 to 111 atoms): 237 to 683 s each on 16 vCPUs (AMD EPYC, AMD EPYC 9755, Intel Xeon, Intel Xeon 6975P-C).", "r²SCAN+rVV10 relaxation of a molecule in our DFT code, with the learned potential PET-MAD choosing the steps, 2 runs (4 to 5 atoms): 14 to 21 s each on 8 vCPUs (AMD EPYC).", "r²SCAN+rVV10 single point of a molecule in our DFT code, with a search for lower electronic states, 2 runs (4 to 5 atoms): 15 to 24 s each on 8 vCPUs (AMD EPYC).", "r²SCAN+rVV10 search for saddles and their ends in our DFT code, with the learned potential PET-MAD choosing the steps (111 atoms): 2,282 s on 16 vCPUs (Intel Xeon).", "rev-vdW-DF2 single point of a molecule in our DFT code, with a search for lower electronic states, 2 runs (4 to 5 atoms): 11 to 26 s each on 8 vCPUs (AMD EPYC, Intel Xeon).", "RPBE single point of a molecule in our DFT code, with a search for lower electronic states, 2 runs (4 to 5 atoms): 7 to 22 s each on 8 vCPUs (AMD EPYC, Intel Xeon).", "HSE06-D3(BJ) single point of a molecule in our DFT code, with a search for lower electronic states, 2 runs (4 to 5 atoms): 12 to 16 s each on 8 vCPUs (AMD EPYC).", "ωB97M-V single point of a molecule in our DFT code, with a search for lower electronic states, 2 runs (4 to 5 atoms): 36 to 97 s each on 8 vCPUs (AMD EPYC, Intel Xeon).", "rev-vdW-DF2 single point in our DFT code, with a search for lower electronic states (107 atoms): 288 s on 16 vCPUs (AMD EPYC 9755).", "RPBE single point in our DFT code, with a search for lower electronic states (107 atoms): 146 s on 16 vCPUs (AMD EPYC).", "HSE06-D3(BJ) single point in our DFT code, with a search for lower electronic states (107 atoms): 33 s on one H100.", "ωB97M-V single point in our DFT code, with a search for lower electronic states (107 atoms): 111 s on one H100.", "rev-vdW-DF2 single points on 4 structures in our DFT code, with a search for lower electronic states (111 atoms): 607 s on 16 vCPUs (AMD EPYC).", "RPBE single points on 4 structures in our DFT code, with a search for lower electronic states (111 atoms): 555 s on 16 vCPUs (AMD EPYC).", "HSE06-D3(BJ) single points on 4 structures in our DFT code, with a search for lower electronic states (111 atoms): 126 s on one H100.", "ωB97M-V single points on 4 structures in our DFT code, with a search for lower electronic states (111 atoms): 492 s on one H100.", "r²SCAN+rVV10 force constants by finite differences in our DFT code, 5 runs (106 to 111 atoms): 1,158 to 6,958 s each on 16 vCPUs (AMD EPYC, AMD EPYC 9755, Intel Xeon).", "r²SCAN+rVV10 force constants by finite differences in our DFT code, 2 runs (4 to 5 atoms): 38 to 71 s each on 8 vCPUs (AMD EPYC)."]}